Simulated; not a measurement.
{"formula": "RbCa2Ta3O10", "space_group": "P4/mmm", "property": "surface energy and band edges", "of": {"face": "(1 0 1)", "terminations": ["O, with Ta at 0.44 Å, half a plane of O at 0.55 Å and O at 1.02 Å beneath it as cut", "half a plane of O, with Ca at 0.39 Å and O at 0.95 Å beneath it as cut"]}, "method": {"name": "r²SCAN on a slab", "program": "dft"}, "notes": ["The cut isn't flat, but goes round some atoms.", "The cut breaks 9.8 Ca–O (2.50 to 2.78 Å), 6.6 Rb–O (3.16 Å) and 4.9 Ta–O (1.95 to 2.00 Å) bonds per nm², besides 3.3 Ca–O (2.99 Å) contacts, for the two new faces together.", "The slab's two sides differ, so its energy and stress are their means, and any pair of numbers is in the order of the terminations.", "The slab is bare and stoichiometric. A learned potential (PET-OMat) chose its cut.", "The values leave out spin–orbit coupling.", "The remaining notes are on the crystal's structure and ground state.", "The gap in r²SCAN is typically 20 to 30% too narrow, by our tests."], "caution": "Some of these results are doubtful; see the notes after them.", "values": {"mean_surface_energy_J_per_m2": null, "ionisation_energy_eV": null, "electron_affinity_eV": null}, "structure": {"cell": {"a": 3.902, "c": 15.117}, "sites": [["Rb", "1a", 0, 0, 0], ["Ca", "2g", 0, 0, 0.3501], ["Ta", "1d", 0.5, 0.5, 0.5], ["Ta", "2h", 0.5, 0.5, 0.219], ["O", "2e", 0, 0.5, 0.5], ["O", "2h", 0.5, 0.5, 0.1014], ["O", "2h", 0.5, 0.5, 0.371], ["O", "4i", 0, 0.5, 0.2472]], "relaxed_in": "r²SCAN", "starting_structure": "a measured one from the Crystallography Open Database", "slab": {"atoms": 80, "thickness_A": 18.9, "surface_cell": {"a": 3.9, "b": 15.61, "gamma": 90.0}}}, "ground_state": {"method": "r²SCAN", "program": "dft", "energy_above_hull_meV_per_atom": 38, "magnetic_order": "none"}, "notes_on_the_results": {"notes": ["As cut, the slab seems to have an electric field inside, from a polar cut or from charge that passes between its sides, and it wasn't relaxed. Another termination of this face needn't have one. Such a field tilts a slab's levels, and makes its energy depend on its thickness. So its figures are unreliable, and none is given as a value."], "on_the_method": {"known_error": "None applies, since it gives no value."}}, "run_times": {"this_property": ["The learned potential PET-OMat, first guess at the structure, which DFT may not use (16 atoms): 15 s on 4 vCPUs (AMD EPYC).", "The learned potential PET-OMat, screening and relaxations of candidate slabs, 4 runs (at most 128 atoms): from 3.0 min (1 face) to 17 min (13 faces) on 16 vCPUs, summing to 27 min.", "r²SCAN single point, 21 runs: from 25 s (16 atoms, 1,008 k-points) to 11 min (144 atoms, 28 k-points, cell with vacuum) on 16 vCPUs, summing to 61 min.", "r²SCAN single point, 5 runs: from 14 s (16 atoms, 78 k-points) to 20 s (16 atoms, 160 k-points) on 4 vCPUs, summing to 80 s.", "r²SCAN relaxation in a fixed cell, 9 runs (cell with vacuum): from 36 s (48 atoms, 5 k-points, 9 steps) to 9.4 min (144 atoms, 20 k-points, 6 steps) on 16 vCPUs (AMD EPYC), summing to 32 min.", "r²SCAN single point with band energies, 4 runs (cell with vacuum): from 2.4 min (80 atoms, 16 k-points, bands at 21 k-points) to 12 min (144 atoms, 28 k-points, bands at 15 k-points) on 16 vCPUs, summing to 21 min.", "r²SCAN single point with band energies (16 atoms, 36 k-points, bands at 1 k-point): 8 s on 4 vCPUs (Intel Xeon).", "HSE06 single point with band energies (16 atoms, 36 k-points, bands at 2 k-points): 14 s on 16 vCPUs (AMD EPYC).", "Together these used 38 vCPU-hours.", "These runs were for 6 cuts of its faces together."]}}